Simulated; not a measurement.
{"formula": "Zn8In", "space_group": "I4/mmm", "property": "orbital make-up of the electronic states", "method": {"name": "r²SCAN, with Löwdin's projections of the states", "program": "our DFT code", "known_error": "In our tests on 61 crystals, our DFT code and VASP agreed within 0.05 eV on a centre and 1 point on a share nine times in ten, but another choice of orbitals often changes a share by 10 to 60% of itself, and typically moves a centre by 0.1 eV, or by 0.3 for an early metal's d and 0.7 for a metal's p."}, "notes": ["Our DFT code projects the states on free atoms' orbitals, made orthogonal by Löwdin's method, and our own script averages over energy, so counts and shares are approximate.", "A shell's centre is the mean energy of the middle 80% of its filled states, over all its element's atoms, and its marks are the means around their 10% and 90% points. Its count includes its share of the bonds, so a formally empty shell has one too.", "In our tests against measurement (in arXiv:1505.05245 and arXiv:2007.11150), r²SCAN put the d states of Zn and Cd 1.6 to 3.2 eV too high.", "Energies are from the Fermi level, and states are counted down to −17 eV. A shell may have gaps between its marks, so its centre is a mean and needn't be a level. Weight in a distant band can pull a mark far out, and the centre too.", "Densities of states are of both spins, and are converged to about 5%, except beside narrow peaks and in dips. Those at the Fermi level are averaged over about 0.1 eV, so beside a steep edge they take in its tail.", "These states are calculated without spin–orbit coupling, which would split In 5p."], "caution": "Some of these results are doubtful; see the notes after them.", "values": {"filled_shells": {"Zn 3d": {"electrons_per_atom": 10.0, "centre_eV": -7.82, "lower_mark_eV": -8.4, "upper_mark_eV": -7.3}, "In 5s": {"electrons_per_atom": 1.6, "centre_eV": -6.07, "lower_mark_eV": -9.7, "upper_mark_eV": -1.5}, "In 5p": {"electrons_per_atom": 3.4, "centre_eV": -4.03, "lower_mark_eV": -8.4, "upper_mark_eV": -0.8}}, "states_at_the_fermi_level_per_eV_per_atom": 0.28, "mean_states_per_eV_per_atom_in_ranges_from_the_fermi_level": {"−1.5 to 0 eV": 0.3, "−0.3 to 0 eV": 0.29, "0 to 0.3 eV": 0.27, "0 to 1.5 eV": 0.27}, "shares_at_the_fermi_level_percent": {"In 5p": 14, "In 5s": 3, "Zn 3d": 3, "the rest": 80}, "states_at_the_fermi_level_per_eV_per_atom_of_its_element": {"Zn 3d": 0.008, "In 5s": 0.081, "In 5p": 0.36}}, "structure": {"cell": {"a": 8.426, "c": 3.962}, "sites": [["Zn", "8h", 0.3236, 0.3236, 0], ["Zn", "8i", 0.3417, 0, 0], ["In", "2a", 0, 0, 0]], "relaxed_in": "r²SCAN", "starting_structure": "a calculated one from the Alexandria database"}, "ground_state": {"method": "r²SCAN", "program": "our DFT code", "energy_above_hull_meV_per_atom": 74, "magnetic_order": "none"}, "notes_on_the_results": {"notes": ["Within 1.5 eV of the Fermi level the density of states, per eV and atom and averaged over about 0.1 eV, is highest (0.31) at −0.45 eV. Within 1.5 eV of the Fermi level it is lowest (0.26) at +1.25 eV.", "The rest of the states lies in shells that aren't named, such as most elements' outer s, or in no orbital, as between the atoms. At the Fermi level it is so large that the named shells are a poor description. Most metals' empty p shells aren't projected on, so their neighbours' counts and shares take in part of that weight."]}, "run_times": {"this_property": ["Our DFT code, r²SCAN single point with density of states (9 atoms, 10×10×10 k-mesh, 18×18×18 k-mesh for the density of states): 29 s on 16 vCPUs (AMD EPYC)."]}}